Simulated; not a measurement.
{"formula": "Mn(CO3)2", "space_group": "R-3", "property": "relaxed structure and formation energy", "method": {"name": "r²SCAN+U+rVV10 (U = 1.7 eV on Mn)", "program": "dft", "known_error": "On layered crystals in our tests, it missed measured formation enthalpies by 0.08 eV per atom and volumes by 1.9% on average. Its competing phases and elements may have used any of our builds. Put on one zero, their energies agreed within 0.13 meV per atom in nine of ten, but about one magnetic run in fifty ended in another state."}, "notes": ["A learned potential took the relaxation's first steps, and DFT finished it. No distortion of lower symmetry was looked for, except any that an order of spins or orbitals brings, so the crystal may be unstable against one.", "The hull is built from a list of measured and predicted phases of these elements, in the same method. Most of those were relaxed by a learned potential and then loosely by DFT, which in a few left the potential's cell as it was.", "The energies of the metals with a U, and of O₂, F₂ and Cl₂, each have a shift that is fitted to measured formation enthalpies.", "The formation energy is relative to Mn's fitted energy, graphite and O₂'s fitted energy.", "In our tests on oxides, the gap in r²SCAN with a U missed measured ones by 0.5 eV on average, and was about as often too wide as too narrow.", "r²SCAN+U+rVV10 can choose the wrong magnetic order, or give one to a crystal that really has none."], "caution": "Some of these results are doubtful; see the notes after them.", "structure": {"cell": {"a": 4.545, "c": 15.064}, "sites": [["Mn", "3a", 0, 0, 0], ["C", "6c", 0, 0, 0.262], ["O", "18f", 0.0298, 0.2955, 0.7394]], "relaxed_in": "r²SCAN+U+rVV10 (U = 1.7 eV on Mn)", "before_relaxation": {"source": "a calculated one from the Alexandria database", "space_group": "R-3", "cell": {"a": 4.681, "c": 16.709}, "sites": [["Mn", "3a", 0, 0, 0], ["C", "6c", 0, 0, 0.2678], ["O", "18f", 0.0341, 0.2916, 0.7338]]}}, "values": {"formation_energy_eV_per_atom": -1.504, "energy_above_hull_meV_per_atom": 59, "band_gap_eV": 2.13, "gap_is_direct": false, "least_direct_gap_eV": 2.18, "density_g_per_cm3": 3.23, "volume_Å3_per_atom": 9.98, "magnetic_order": "ferromagnetic", "kind_of_order_is_decided_in_this_method": false, "net_moment_μB_per_formula_unit": 3.0, "dimensions_of_bonding": 2, "is_polar": false, "nearest_neighbours_Å": {"C–O": 1.28, "Mn–O": 1.9}, "neighbours": {"Mn": "6 O at 1.90 Å [MnO₆ octahedron]", "C": "3 O at 1.28 Å", "O": "1 C at 1.28 Å and 1 Mn at 1.90 Å (C–O–Mn 125°)"}, "lowest_mixture_of_other_formulas": [{"formula": "CO2", "space_group": "Pa-3", "share_of_atoms": 0.667, "formation_energy_eV_per_atom": -1.419, "structure_is_from": "the Materials Project"}, {"formula": "MnO2", "space_group": "P4_2/mnm", "share_of_atoms": 0.333, "formation_energy_eV_per_atom": -1.849, "structure_is_from": "the Materials Project"}], "energy_above_that_mixture_meV_per_atom": 59}, "measured": ["Measured on MnC2O6 (C2/c): volume 14.68 Å³/atom (diffraction)."], "notes_on_the_results": {"notes": ["Through its 6 O, Mn shares corners with 6 C. Through its 3 O, C shares corners with 3 Mn.", "The strongest bonds, judged by their lengths, form layers, and the shortest contact between those is O–O at 3.04 Å.", "Learned potentials relaxed some other structures of this formula and put them higher, and DFT didn't calculate them, so one may still be lower.", "The magnetic order is undecided, since the lowest states are too close to rank with confidence.", "Occupations of the d shells' natural orbitals, out of 1 for each spin, with U = 1.7 eV on Mn: Mn, majority 0.99 × 3, 0.51 × 2 and minority 0.30 × 2, 0.11, 0.10 × 2.", "The band gap is indirect, from a point near k = (0.58, −0.42, 0.67) to a point near k = (0.06, 0.3, 0.62). Both edges of the gap belong to the majority spin. The least direct gap within one spin lies at a point near k = (0.58, −0.42, 0.67). Here k is in the reciprocal axes of the conventional cell."]}, "run_times": {"relaxation_and_ground_state": ["The learned potential PET-OMat, first guess at the structure, which DFT may not use (9 atoms): 8 s on 4 vCPUs (Intel Xeon).", "r²SCAN+U+rVV10 single point, 7 runs (spin-polarised): from 4 s (9 atoms, 100 k-points) to 6 s (9 atoms, 288 k-points, light settings) on 4 vCPUs (AMD EPYC), summing to 36 s.", "r²SCAN+U+rVV10 single point, 7 runs (spin-polarised, light settings): from 5 s (18 atoms, 144 k-points) to 19 s (36 atoms, 64 k-points) on 16 vCPUs, summing to 64 s.", "r²SCAN+U+rVV10 relaxation, 5 runs (spin-polarised): from 6 s (9 atoms, 100 k-points, 2 steps) to 10 s (18 atoms, 256 k-points, 2 steps) on 16 vCPUs (AMD EPYC), summing to 40 s.", "r²SCAN+U+rVV10 single point (9 atoms, 100 k-points, light settings): 6 s on 4 vCPUs (AMD EPYC).", "r²SCAN+U+rVV10 single point with band energies, 3 runs (9 atoms, 8×8×8 k-mesh, spin-polarised): from 7 s (bands at 49 k-points) to 12 s (bands at 19 k-points) on 16 vCPUs, summing to 28 s.", "Together these used 39 vCPU-minutes."]}}